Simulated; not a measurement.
{"formula": "CaAl2Si2O8", "space_group": "P-3c1", "property": "spin–orbit splittings at the band edges", "method": {"name": "r²SCAN with spin–orbit coupling", "program": "dft", "known_error": "In our tests on 11 semiconductors with no atom heavier than tellurium, r²SCAN's split-off energies were typically 5% under the measured ones (in Carrier and Wei, arXiv:cond-mat/0403409), while its gaps are usually too narrow, and its spin splittings have had only one test against measurement (Sakano et al., arXiv:1205.3005)."}, "notes": ["The bands, and so the gap, were made self-consistent with spin–orbit coupling, with no atom moved.", "The crystal has an inversion, which with time reversal keeps every level twofold, so no band's spins are split.", "The remaining notes are on the crystal's structure and ground state.", "The gap in r²SCAN is typically 20 to 30% too narrow, by our tests."], "values": {"r²SCAN_gap_without_the_coupling_eV": 5.51, "r²SCAN_gap_with_the_coupling_eV": 5.51, "valence_top_at": "Γ", "conduction_bottom_at": "Γ", "valence_spin_splitting_meV": 0, "valence_spin_splitting_coefficient_α_eV_Å": 0, "conduction_spin_splitting_meV": 0, "conduction_spin_splitting_coefficient_α_eV_Å": 0}, "structure": {"cell": {"a": 5.111, "c": 14.725}, "sites": [["Ca", "2b", 0, 0, 0], ["Al", "4d", "1/3", "2/3", 0.1409], ["Si", "4d", "1/3", "2/3", 0.3641], ["O", "4d", "1/3", "2/3", 0.2565], ["O", "12g", 0.0135, 0.3908, 0.4034]], "relaxed_in": "r²SCAN", "starting_structure": "a calculated one from the Materials Project"}, "ground_state": {"method": "r²SCAN", "program": "dft", "energy_above_hull_meV_per_atom": 1, "magnetic_order": "none"}, "notes_on_the_results": {"notes": ["Without the coupling, neither edge is a threefold level that lies clear of the other bands, so no split-off energy is given."]}, "run_times": {"this_property": ["r²SCAN+SOC single point with band energies (26 atoms, 36 k-points, with a search for the band edges over many further k-points): 15 s on 16 vCPUs (AMD EPYC)."]}}